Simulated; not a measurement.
{"formula": "Cr2Pd9Sb", "space_group": "P4/mmm", "property": "magnetic ground state among collinear orders", "method": {"name": "r²SCAN", "program": "dft", "known_error": "On metals of V to Ni other than oxides and halides in our tests, it told rightly whether a magnet has a net moment or is an antiferromagnet in 82 of 96, made strong magnets' net moments 14% too large on average, and gave moments to 13 of 22 that have no magnetic order. Its competing phases and elements may have used any of our builds. Put on one zero, their energies agreed within 0.13 meV per atom in nine of ten, but about one magnetic run in fifty ended in another state."}, "notes": ["The moments are spins alone, and a site's is that within a sphere whose radius is about 0.4 of its atom's shortest bond.", "The values with spin–orbit coupling rest on a further run, with no atom moved and the spins started along c. All the others leave it out.", "r²SCAN puts the magnetic metals Cr, Fe and Co too low in energy beside many of their compounds, so one that has been made can seem unstable, most of all where that element is among its competing phases.", "Plain r²SCAN's moments in the antiferromagnetic metals that we tested were about right where the measured ones are large, but 1 to 2 μB too high where those are about 2 μB or less. Plain r²SCAN also gives moments, small or large, to many metals that have no magnetic order."], "caution": "Some of these results are doubtful; see the notes after them.", "values": {"magnetic_order": "antiferromagnetic", "kind_of_order_is_decided_in_this_method": true, "net_moment_μB_per_formula_unit": 0.0, "site_moments_μB": {"Cr": [3.43, -3.43]}, "with_spin_orbit": {"sizes_of_spin_moments_μB": {"Cr": 3.43}}, "without_it_on_the_same_k_points": {"sizes_of_spin_moments_μB": {"Cr": 3.43}}, "list_of_orders": [{"order": "the ground state's order (spins opposed in all of the Cr–Cr pairs at 3.74 Å, all at 3.95 Å and none at 7.96 Å)", "energy_meV_per_magnetic_atom": -82}, {"order": "spins opposed in all of the Cr–Cr pairs at 3.74 Å, all at 3.95 Å and all at 7.96 Å", "energy_meV_per_magnetic_atom": -78}, {"order": "parallel spins", "energy_meV_per_magnetic_atom": 0}, {"order": "spins opposed in none of the Cr–Cr pairs at 3.74 Å, all at 3.95 Å and none at 7.96 Å", "energy_meV_per_magnetic_atom": 13.5}]}, "structure": {"cell": {"a": 3.957, "c": 11.693}, "sites": [["Cr", "2g", 0, 0, 0.3394], ["Pd", "1c", 0.5, 0.5, 0], ["Pd", "2e", 0, 0.5, 0.5], ["Pd", "2h", 0.5, 0.5, 0.3357], ["Pd", "4i", 0, 0.5, 0.1719], ["Sb", "1a", 0, 0, 0]], "relaxed_in": "r²SCAN", "starting_structure": "a calculated one from the Alexandria database"}, "ground_state": {"method": "r²SCAN", "program": "dft", "energy_above_hull_meV_per_atom": 19}, "notes_on_the_results": {"notes": ["By their coarse meshes of k-points, the list's energies can be several meV off.", "Spins are opposed in all of the Cr–Cr pairs at 3.76 Å and in all at 3.96 Å.", "This is the lowest state found from 12 collinear starts. The list's distances and energies, per Cr, are from rougher runs with fewer k-points, on the structure relaxed from parallel spins. With the two compared states relaxed and with the full k-points, this state lies 82 meV per Cr below parallel spins. The list leaves out further states, from +15.9 up."]}}